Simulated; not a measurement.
{"formula": "ZrOTe", "space_group": "P4/nmm", "property": "doping limits", "method": {"name": "r²SCAN+rVV10 supercells of the charged native defects, at one k-point, corrected for their size, and set against HSE06's band edges", "program": "VASP 6.6.1, with our DFT code for the band edges and the permittivity, and pydefect 0.10.1 for the correction", "known_error": "Where two crystals' limits differed by 0.75 eV or more, the one with the lower value had reached the higher measured carrier density in 26 of 26 p-type pairs, mostly against three oxides, and 36 of 47 n-type ones, and in wide gaps the limits can be too hopeful by 0.7 eV or more."}, "notes": ["The limits are from vacancies of Zr, O and Te; interstitial Zr, O and Te; the antisites O on Zr, Te on Zr, Zr on O and Zr on Te. Net charges are in brackets, with any spin. With its electrons paired, each is taken at its usual charges, or, if it has none, at growing charges of both signs, up to one that is too great for it, and beyond 4 only as far as its ions' full charges lead. Unpaired electrons are tried where one of those states has a level for them. A listed state needn't be the defect's stable one anywhere in the gap, and at a high charge may include carriers that the host traps beside it. The supercell has 48 atoms, and its images lie 10.3 Å apart. There, at one mean-value k-point, away from Γ, VASP relaxed 71 defect structures with PBEsol, and then, with r²SCAN+rVV10, each defect's best at each charge that it held. A relaxation stops, often at its first step in the second functional, once it is predicted to gain under 4 meV more in the first or 8 meV in the second, and that gain is counted. One that runs out of steps may have up to 50 meV left. The size correction (after Kumagai and Oba) uses a static permittivity of 11 to 24 by axis.", "A limit is the Fermi level at which the first of these native defects costs nothing, and says nothing of whether a dopant dissolves or is shallow.", "The remaining notes are on the crystal's structure and ground state.", "With spin–orbit coupling a gap in r²SCAN+rVV10 is usually too narrow, so it needn't be nearer the real one than the gap without."], "caution": "Some of these results are doubtful; see the notes after them.", "values": {"host_band_gap_eV": 1.29, "p_type_limit_above_valence_band_eV": -0.35, "n_type_limit_below_conduction_band_eV": -0.36, "growth_for_these_limits": "the best for each doping", "are_only_lower_bounds": true}, "structure": {"origin_choice": 2, "cell": {"a": 3.646, "c": 8.987}, "sites": [["Zr", "2c", 0.25, 0.25, 0.1334], ["O", "2a", 0.75, 0.25, 0], ["Te", "2c", 0.25, 0.25, 0.6818]], "relaxed_in": "r²SCAN+rVV10", "starting_structure": "a calculated one from the Alexandria database"}, "ground_state": {"method": "r²SCAN+rVV10", "program": "our DFT code", "energy_above_hull_meV_per_atom": 21, "magnetic_order": "none"}, "notes_on_the_results": {"notes": ["Aligned by the mean electrostatic potential, HSE06's valence-band top lies 0.21 eV below r²SCAN+rVV10's, and its conduction-band bottom 0.25 eV above r²SCAN+rVV10's, whose gap is 0.84 eV with the supercell's settings. These values leave out spin–orbit coupling, which narrows the ground state's gap by 0.23 eV. The chemical potentials are bounded by the crystal's competing phases, calculated in our DFT code with r²SCAN+rVV10 at 0 K, and by O₂ at 1000 K and 1 bar, with free energies from CODATA and the NIST-JANAF tables. Any lower form of its own formula is ignored. These energies put the crystal 21 meV per atom above its competing phases of other formulas, which is within the functional's error, so it is taken as level with them, which narrows the chemical potentials' range or fixes them.", "p-type limit: −0.35 eV, counted from the valence-band top into the gap, and so inside the band. Only with the Fermi level there would the Te vacancy (2+) cost nothing. This is with chemical potentials, counted from the elements at 0 K, of −2.86 eV for Zr, −4.27 eV for O and −0.15 eV for Te, in equilibrium with solid ZrO₂ from the Materials Project, solid ZrTe₂ from the Materials Project and solid ZrTe₃ from the Materials Project.", "In that growth, with the Fermi level at the valence-band top, the formation energies, in the order in which the donors would pin it, are 0.70 eV for the Te vacancy (2+), 2.16 eV for Zr on Te (6+), 1.93 eV for Zr on Te (5+, spin 1/2), 2.11 eV for Zr on Te (4+), 2.41 eV for interstitial Zr (4+), 2.25 eV for interstitial Zr (3+, spin 1/2), 2.76 eV for Zr on Te (3+, spin 1/2), 7.06 eV for Zr on O (6+), 6.77 eV for O on Zr (4+), 3.50 eV for Zr on Te (2+), 7.25 eV for Zr on O (4+), 4.48 eV for O on Zr (2+), 7.15 eV for Zr on O (3+, spin 1/2), 7.41 eV for Zr on O (2+, spin 1) and 7.93 eV for Zr on O (+, spin 1/2). Where a defect costs more at a greater charge, by these energies it never takes that charge with the Fermi level in the gap. For a lower form of O on Zr (4+), O on Zr (3+), a lower form of Zr on O (2+, spin 1), a lower form of Zr on O (4+), a lower form of Zr on O (6+) and Zr on O (7+) there is only a rough estimate from PBEsol, by which each would pin the Fermi level later. Around the Te vacancy (2+), its 4 nearest Zr (at first 3.07 Å away) move about 0.15 Å outwards, its 4 nearest O (at first 3.39 Å away) move about 0.05 Å inwards, and its 4 nearest Te (at first 3.65 Å away) move about 0.25 Å inwards.", "n-type limit: −0.36 eV, counted from the conduction-band bottom into the gap, and so inside the band. Only with the Fermi level there would the Zr vacancy (4−) cost nothing. This is with chemical potentials, counted from the elements at 0 K, of −1.35 eV for Zr, −5.03 eV for O and −0.91 eV for Te, in equilibrium with solid ZrO₂ from the Materials Project, solid ZrTe₂ from the Materials Project and solid Zr₅Te₈ (structure by analogy). The limit depends on how stable solid Zr₅Te₈ really is, for which only a predicted structure was used.", "In that growth, with the Fermi level at the conduction-band bottom, the formation energies, in the order in which the acceptors would pin it, are 1.44 eV for the Zr vacancy (4−), 4.65 eV for O on Zr (4−), 3.19 eV for interstitial O (2−), 3.93 eV for Te on Zr (2−), 6.28 eV for O on Zr (2−), 6.57 eV for Zr on O (2−) and 6.42 eV for Zr on O (−, spin 1/2). Where a defect costs more at a greater charge, by these energies it never takes that charge with the Fermi level in the gap. Around the Zr vacancy (4−), its 4 nearest O (at first 2.18 Å away) move about 0.15 Å outwards.", "The O vacancy (2+), the O vacancy (+), Te on Zr (2+), Te on Zr (+) and O on Zr (3−) are left out, since each doesn't hold that charge here, and takes electrons from the valence band or from distant atoms. The Te vacancy (2−), the Te vacancy (−), interstitial Te (2−), interstitial Te (−), O on Zr (6−), O on Zr (5−), Te on Zr (4−), Te on Zr (3−), Zr on O (4−), Zr on O (3−), Zr on Te (2−) and Zr on Te (−) are left out, since each doesn't hold that charge here, and gives electrons to the conduction band or to distant atoms. Whether a defect holds a charge was tested only in PBEsol or r²SCAN, so a state that is left out might be held with the Fermi level between r²SCAN's band edge and HSE06's. Both limits lie beyond r²SCAN's own band edges, so such a state could pin the Fermi level sooner. A hole or an electron in a wide orbital that is made of a band's own states is taken to move with that band's edge from r²SCAN to HSE06. The formation energies above include that change, which is 0.41 eV for O on Zr (4+), 0.41 eV for O on Zr (2−), 0.49 eV for Zr on O (2−) and 0.25 eV for Zr on O (−, spin 1/2).", "A separate study of interstitial Te found a state at a charge of +2 that isn't counted here. In the same growth it would put the p-type limit at 0.00 eV, so the one that is given may be too hopeful.", "The remaining notes are on the crystal's structure and ground state.", "At its size, the gap in r²SCAN+rVV10 is typically 20 to 40% too narrow, by our tests, and can be under half the real one."]}, "run_times": {"this_property": ["Our DFT code, r²SCAN single point, 2 runs (6 atoms): 6 s (100 k-points) and 6 s (294 k-points) on 4 vCPUs (AMD EPYC).", "Our DFT code, r²SCAN single point with band energies, 2 runs (6 atoms, 196 k-points): 7 s (bands at 17 k-points) and 11 s (bands at 123 k-points) on 4 vCPUs (AMD EPYC).", "Our DFT code, HSE06 single point with band energies (6 atoms, 128 k-points, bands at 2 k-points): 37 s on 16 vCPUs (Intel Xeon).", "Our DFT code, r²SCAN single point with band energies (6 atoms, 144 k-points, bands at 4 k-points): 7 s on 4 vCPUs (Intel Xeon).", "Our DFT code, r²SCAN DFPT Γ-point phonons, permittivity and Born charges with their ground state (6 atoms, 196 k-points, 1,176-point k-mesh for the density and further k-points of its own for the field's response): 56 s on 16 vCPUs (Intel Xeon).", "pydefect, finite-size charge corrections, 98 runs: 2 to 3 s each on 4 vCPUs, summing to 3.3 min.", "Its runs, timed or not, include those on the perfect crystal, and any on an element, but not those behind its hull of competing phases."]}}